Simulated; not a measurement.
{"formula": "EuZrI6", "space_group": "C2/c", "property": "relaxed structure and formation energy", "method": {"name": "r²SCAN+rVV10", "program": "our DFT code", "known_error": "On layered crystals in our tests, it missed measured formation enthalpies by 0.08 eV per atom and volumes by 1.9% on average. Its competing phases and elements may have used any of our builds. Put on one zero, their energies agreed within 0.13 meV per atom in nine of ten, but about one magnetic run in fifty ended in another state."}, "notes": ["A learned potential took the relaxation's first steps, and DFT finished it. No distortion of lower symmetry was looked for, except any that an order of spins or orbitals brings, so the crystal may be unstable against one.", "The values with spin–orbit coupling rest on a further run, with no atom moved and the spins started along c. All the others leave it out. In our tests on six compounds, our DFT code and VASP differed by 0.01 eV per atom on average in the coupling's effect on the formation energy.", "The hull is built from a list of measured and predicted phases of these elements, in the same method. Most of those were relaxed by a learned potential and then loosely by DFT, which in a few left the potential's cell as it was.", "In our tests the cohesive energies of 22 transition metals missed by 0.4 eV per atom on average, and a compound carries its elements' errors in proportion.", "A label such as I1 counts that element's sites, in the structure's order.", "Through its 6 I, Eu shares edges with 3 Zr. Through its 6 I, Zr shares edges with 3 Eu.", "Our list of phases has no other structure of this formula, so none was compared.", "r²SCAN can make the volume of a compound of divalent Eu 5% too small.", "Its band edges weren't searched for again with spin–orbit coupling, so its gap with that may be too wide. Its two gaps alone don't show whether spin–orbit coupling has inverted the bands.", "With spin–orbit coupling a gap in r²SCAN+rVV10 is usually too narrow, unless the bands are inverted, so it needn't be nearer the real one than the gap without.", "r²SCAN+rVV10 can choose the wrong magnetic order, or give one to a crystal that really has none."], "caution": "Some of these results are doubtful; see the notes after them.", "structure": {"cell": {"a": 7.545, "b": 12.975, "c": 13.973, "beta": 100.49}, "sites": [["Eu", "4e", 0, 0.0821, 0.25], ["Zr", "4e", 0, 0.4167, 0.25], ["I", "8f", 0.1212, 0.2653, 0.1251], ["I", "8f", 0.104, 0.4253, 0.627], ["I", "8f", 0.1511, 0.0894, 0.6237]], "relaxed_in": "r²SCAN+rVV10", "before_relaxation": {"source": "a guess, made by putting other elements into another crystal's structure, and relaxing or resizing it with learned potentials", "space_group": "C2/c", "cell": {"a": 7.822, "b": 13.501, "c": 15.292, "beta": 101.19}, "sites": [["Eu", "4e", 0, 0.0842, 0.25], ["Zr", "4e", 0, 0.4179, 0.25], ["I", "8f", 0.1039, 0.267, 0.1367], ["I", "8f", 0.1096, 0.4327, 0.6371], ["I", "8f", 0.158, 0.0805, 0.6367]]}}, "values": {"formation_energy_eV_per_atom": -1.357, "energy_above_hull_meV_per_atom": 1, "cohesive_energy_eV_per_atom": 3.49, "band_gap_eV": 0.3, "gap_is_direct": false, "least_direct_gap_eV": 0.32, "density_g_per_cm3": 4.96, "volume_Å3_per_atom": 42.03, "magnetic_order": "ferromagnetic", "kind_of_order_is_decided_in_this_method": false, "net_moment_μB_per_formula_unit": 7.0, "formation_energy_with_spin_orbit_eV_per_atom": -1.341, "band_gap_with_spin_orbit_eV": 0.14, "dimensions_of_bonding": 2, "is_polar": false, "nearest_neighbours_Å": {"Zr–I": 2.87, "Eu–I": 3.17}, "neighbours": {"Eu": "6 I (2 at 3.17 and 4 at 3.18 Å) [EuI₆ octahedron, angles 83 to 94°]", "Zr": "6 I (2 at 2.87 and 4 at 2.89 Å) [ZrI₆ octahedron, angles 88 to 94°]", "I1": "1 Zr at 2.89 Å and 1 Eu at 3.18 Å", "I2": "1 Zr at 2.87 Å and 1 Eu at 3.17 Å", "I3": "1 Zr at 2.89 Å and 1 Eu at 3.18 Å"}, "lowest_mixture_of_other_formulas": [{"formula": "ZrI4", "space_group": "P2/c", "share_of_atoms": 0.625, "formation_energy_eV_per_atom": -1.061, "structure_is_from": "the Materials Project"}, {"formula": "EuI2", "space_group": "Pnma", "share_of_atoms": 0.375, "formation_energy_eV_per_atom": -1.856, "structure_is_from": "the Materials Project"}], "energy_above_that_mixture_meV_per_atom": 1}, "notes_on_the_results": {"notes": ["The strongest bonds, judged by their lengths, form layers, and the shortest contact between those is I–I at 4.10 Å.", "The formation energy is relative to distorted bcc Eu (antiferromagnetic in r²SCAN+rVV10), ω-Zr (lower in r²SCAN+rVV10 than its usual form) and solid I₂.", "The magnetic order is undecided, since the lowest states are too close to rank with confidence.", "The band gap is indirect, from Γ to the zone-boundary point k = (0, 1, 0). Both edges of the gap belong to the majority spin. The least direct gap within one spin lies at the zone-boundary point k = (0, 1, 0). r²SCAN puts europium's filled 4f states too high, so the real gap may be much wider than r²SCAN's. Here k is in the reciprocal axes of the conventional cell."]}, "run_times": {"relaxation_and_ground_state": ["The learned potential PET-OMat, first guess at the structure, which DFT may not use (16 atoms): 9 s on 4 vCPUs (AMD EPYC).", "Our DFT code, r²SCAN+rVV10 single point (16 atoms, 12 k-points, spin-polarised): 71 s on 4 vCPUs (Intel Xeon).", "Our DFT code, r²SCAN+rVV10 single point, 19 runs (spin-polarised): from 10 s (16 atoms, 24 k-points, light settings) to 60 s (32 atoms, 12 k-points, light settings) on 16 vCPUs, summing to 10 min.", "Our DFT code, r²SCAN+rVV10 relaxation, 4 runs (16 atoms, spin-polarised): from 34 s (32 k-points, 2 steps) to 91 s (30 k-points, 8 steps) on 16 vCPUs (Intel Xeon), summing to 4.4 min.", "Our DFT code, r²SCAN+rVV10 single point with band energies, 4 runs (16 atoms, spin-polarised): from 23 s (24 k-points, bands at 10 k-points) to 97 s (60 k-points, bands at 85 k-points) on 16 vCPUs (Intel Xeon), summing to 3.8 min.", "Our DFT code, r²SCAN+rVV10+SOC single point with band energies (16 atoms, 24 k-points, bands at 10 k-points): 91 s on 16 vCPUs (Intel Xeon).", "Together these used 5.4 vCPU-hours."]}}